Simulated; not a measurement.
{"formula": "C16H18Cl2N4", "space_group": "P-1", "property": "orbital make-up of the electronic states", "method": {"name": "r²SCAN+rVV10, with Löwdin's projections of the states", "program": "our DFT code", "known_error": "In our tests on 61 crystals, our DFT code and VASP agreed within 0.05 eV on a centre and 1 point on a share nine times in ten, but another choice of orbitals often changes a share by 10 to 60% of itself, and typically moves a centre by 0.1 eV, or by 0.3 for an early metal's d and 0.7 for a metal's p."}, "notes": ["Our DFT code projects the states on free atoms' orbitals, made orthogonal by Löwdin's method, and our own script averages over energy, so counts and shares are approximate.", "A shell's centre is the mean energy of the middle 80% of its filled states, over all its element's atoms, and its marks are the means around their 10% and 90% points. Its count includes its share of the bonds, so a formally empty shell has one too.", "Energies are from the valence-band top, and states are counted down to −12 eV. A shell may have gaps between its marks, so its centre is a mean and needn't be a level. Weight in a distant band can pull a mark far out, and the centre too.", "The shares of the highest filled and the lowest empty state are means over any states that are degenerate with them. Those within 0.3 eV can differ, since a flatter band nearby can outweigh that state.", "The rest of the states lies in shells that aren't named, such as most elements' outer s, or in no orbital, as between the atoms.", "The remaining notes are on the crystal's structure and ground state.", "In a crystal of molecules, the gap in r²SCAN+rVV10 was typically 35 to 45% narrower than by G₀W₀ in our tests."], "caution": "Some of these results are doubtful; see the notes after them.", "structure": {"cell": {"a": 5.711, "b": 6.075, "c": 11.958, "alpha": 78.42, "beta": 85.33, "gamma": 68.93}, "sites": [["C", "2i", 0.0184, 0.2127, 0.1856], ["C", "2i", 0.2046, 0.7987, 0.9757], ["C", "2i", 0.2229, 0.9575, 0.0547], ["C", "2i", 0.2133, 0.6626, 0.7509], ["C", "2i", 0.2603, 0.43, 0.7349], ["C", "2i", 0.3849, 0.7718, 0.7033], ["C", "2i", 0.3819, 0.5851, 0.3655], ["C", "2i", 0.4077, 0.3529, 0.3563], ["H", "2i", 0.1575, 0.6459, 0.026], ["H", "2i", 0.091, 0.3499, 0.1364], ["H", "2i", 0.1649, 0.0954, 0.2465], ["H", "2i", 0.1342, 0.3346, 0.7708], ["H", "2i", 0.364, 0.8537, 0.1197], ["H", "2i", 0.2845, 0.1011, 0.0041], ["H", "2i", 0.2717, 0.2736, 0.3951], ["H", "2i", 0.3869, 0.7251, 0.9345], ["H", "2i", 0.3587, 0.9533, 0.7121], ["N", "2i", 0.0162, 0.9364, 0.8887], ["N", "2i", 0.4595, 0.3069, 0.6774], ["Cl", "2i", 0.1205, 0.7531, 0.4368]], "relaxed_in": "r²SCAN+rVV10", "starting_structure": "a measured one from the Crystallography Open Database"}, "values": {"filled_shells": {"C 2p": {"electrons_per_atom": 2.8, "centre_eV": -5.37, "lower_mark_eV": -9.6, "upper_mark_eV": -1.8}, "H 1s": {"electrons_per_atom": 0.7, "centre_eV": -5.65, "lower_mark_eV": -10.2, "upper_mark_eV": -2.0}, "N 2p": {"electrons_per_atom": 3.5, "centre_eV": -3.88, "lower_mark_eV": -9.4, "upper_mark_eV": -0.3}, "Cl 3p": {"electrons_per_atom": 5.1, "centre_eV": -3.33, "lower_mark_eV": -6.8, "upper_mark_eV": -1.6}}, "shares_within_0.3_eV_of_the_valence_band_top_percent": {"N 2p": 63, "H 1s": 20, "C 2p": 9, "the rest": 8}, "shares_within_0.3_eV_of_the_conduction_band_bottom_percent": {"C 2p": 69, "N 2p": 22, "H 1s": 1, "Cl 3p": 1, "the rest": 7}, "shares_of_the_highest_filled_state_percent": {"N 2p": 63, "H 1s": 20, "C 2p": 9, "the rest": 7}, "shares_of_the_lowest_empty_state_percent": {"C 2p": 69, "N 2p": 23, "H 1s": 1, "the rest": 7}}, "ground_state": {"method": "r²SCAN+rVV10", "program": "our DFT code", "energy_above_hull_meV_per_atom": 263, "magnetic_order": "none"}, "notes_on_the_results": {"notes": ["What a shell has below the lowest energy that is counted, as in the 2s bands of N, O and F, is left out, so its count can be short. That limit may run through a band here, so the marks and centres of H 1s may depend on it.", "The remaining notes are on the crystal's structure and ground state.", "Its volume ends 8% smaller than in the measured structure from which it began. The calculation leaves out thermal and zero-point expansion."]}, "run_times": {"this_property": ["Our DFT code, r²SCAN+rVV10 single point with density of states (40 atoms, 75 k-points, 550-point k-mesh for the density of states): 74 s on 16 vCPUs (AMD EPYC)."]}}